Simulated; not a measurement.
{"formula": "Ba3Cu4Zn2", "space_group": "C2/m", "property": "Bader charges", "method": {"name": "r²SCAN, with Bader's analysis of the density", "program": "our DFT code", "known_error": "In our tests on over 100 crystals, our DFT code's and VASP's mean charges of an element differed by 0.01 e in the median, and by about 0.3 e at most, in perchlorates, where our DFT code's match a calculation with all the electrons."}, "notes": ["Sites are numbered by element in the order of the structure's list, and are given only where an element's atoms differ by 0.05 e or more.", "A Bader charge is not an oxidation state: in a salt it's usually smaller, and in an alloy it also counts how the atoms share the space.", "Our own script averages the atoms' charges, and gives any maximum of the density on a bond between two like atoms of a non-metal or metalloid to those atoms.", "Electrons between the atoms, as in an electride, count as an atom's unless the density has a maximum there."], "structure": {"cell": {"a": 11.455, "b": 4.31, "c": 9.388, "beta": 99.72}, "sites": [["Ba", "2a", 0, 0, 0], ["Ba", "4i", 0.3888, 0, 0.6157], ["Cu", "4i", 0.1239, 0, 0.691], ["Cu", "4i", 0.2598, 0, 0.9298], ["Zn", "4i", 0.3057, 0, 0.2027]], "relaxed_in": "r²SCAN", "starting_structure": "a calculated one from the Alexandria database"}, "values": {"mean_charges_e": {"Ba": 1.09, "Cu": -0.66, "Zn": -0.32}, "charges_of_unlike_sites_e": {"Ba1": 1.14, "Ba2": 1.07, "Cu1": -0.84, "Cu2": -0.47}, "mean_basin_volumes_Å3": {"Ba": 31.0, "Cu": 22.6, "Zn": 22.5}}, "ground_state": {"method": "r²SCAN", "program": "our DFT code", "energy_above_hull_meV_per_atom": 35, "magnetic_order": "none"}, "run_times": {"this_property": ["Our DFT code, r²SCAN single point with Bader charges (9 atoms, 432 k-points): 23 s on 16 vCPUs (AMD EPYC)."]}}